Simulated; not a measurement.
{"formula": "CaFeNiAs2", "space_group": "I-4m2", "property": "altermagnetism and spin splitting", "method": {"name": "r²SCAN", "program": "dft", "known_error": "Its classing of a given order agreed with a second analysis for all 137 antiferromagnets in our tests, so it is as sure as the calculated order and structure."}, "notes": ["In the calculated order, spins are opposed in all of the Fe–Fe pairs at 3.99 Å and in none at 5.64 Å. The real crystal's pattern can be another.", "The remaining notes are on the crystal's structure and ground state.", "r²SCAN puts the magnetic metals Cr, Fe and Co too low in energy beside many of their compounds, so one that has been made can seem unstable, most of all where that element is among its competing phases.", "r²SCAN can give a metal moments that are too large, or that the real one lacks, and can choose the wrong order."], "structure": {"cell": {"a": 3.988, "c": 10.929}, "sites": [["Ca", "2a", 0, 0, 0], ["Fe", "2c", 0, 0.5, 0.25], ["Ni", "2d", 0, 0.5, 0.75], ["As", "4e", 0, 0, 0.3647]], "relaxed_in": "r²SCAN", "starting_structure": "a calculated one from the Open Quantum Materials Database"}, "values": {"is_altermagnet": false, "largest_spin_moment_within_a_sphere_μB": 2.59}, "ground_state": {"method": "r²SCAN", "program": "dft", "energy_above_hull_meV_per_atom": 12, "magnetic_order": "antiferromagnetic"}, "notes_on_the_results": {"notes": ["It isn't an altermagnet, since a translation takes one spin's atoms to the other's, which makes the two spins' bands the same at every k-point. None of the orders that were searched is one."]}}